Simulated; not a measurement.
{"formula": "TiRh", "space_group": "P4/mmm", "property": "the elastic constants, and the bulk, shear and Young's moduli, in a hybrid", "method": {"name": "small strains in a hybrid, starting from the crystal as relaxed in B3LYP", "program": "dft", "run_in": "B3LYP", "in_general": "The crystal is strained slightly along each independent direction, in the hybrid that relaxed it and its own magnetic order. Each cell's atoms are relaxed on a coarse k-mesh, and r²SCAN's change of stress on a fine one corrects for that, except in a magnetic or correlated insulator, or where a strain nearly closes r²SCAN's gap. The moduli are Hill's means at 0 K. The DFT code relaxes the crystal and each strained cell's atoms, and gives the stresses. Our own scripts combine them and fit the constants.", "caveats": ["Those differ slightly, which adds to the error of any difference between the runs, and can by itself fail a check."]}, "caution": "Some of these results are doubtful; see the notes after them.", "structure": {"cell": {"a": 2.954, "c": 3.464}, "sites": [["Ti", "1a", 0, 0, 0], ["Rh", "1d", 0.5, 0.5, 0.5]], "relaxed_in": "B3LYP", "starting_structure": "a calculated one from the Materials Project"}, "values": {"bulk_modulus_in_GPa": null, "shear_modulus_in_GPa": null, "Young's_modulus_in_GPa": null}, "notes_on_the_results": {"notes": ["There are no reliable elastic constants in B3LYP. A strained cell lies 8.0 meV per atom lower than it would if its stress were linear in the strain, so the stresses give no reliable elastic constants. That can happen where a strain lets an open shell's orbitals or spins settle into another state, or where the crystal is near an instability.", "A linear fit to the stresses all the same gives, in GPa, C₁₁ = 181, C₁₂ = 253, C₁₃ = 148, C₃₃ = 279, C₄₄ = 32.7, C₆₆ = 53.0 (atoms relaxed under strains of about 2%, x along a and y in the plane of a and b). By those the crystal would be mechanically unstable. These numbers may be far off, and don't count as results."]}, "run_times": {"this_calculation": ["r²SCAN relaxation in a fixed cell for the elastic constants, 5 runs (4 atoms, 6,875 k-points, spin-polarised, 1 step): 23 s to 2.4 min each on 16 vCPUs, summing to 6.8 min.", "B3LYP relaxation in a fixed cell for the elastic constants, 5 runs (4 atoms, 432 k-points, spin-polarised): from 2.4 min (1 step) to 13 min (4 steps) on 16 vCPUs (AMD EPYC), summing to 36 min.", "r²SCAN single point for the elastic constants, 16 runs (4 atoms, spin-polarised): from 10 s (432 k-points) to 53 s (1,014 k-points) on 4 vCPUs, summing to 5.4 min.", "r²SCAN single point for the elastic constants, 7 runs (4 atoms, 6,875 k-points, spin-polarised): 28 s to 2.2 min each on 16 vCPUs, summing to 5.5 min.", "B3LYP single point for the elastic constants, 4 runs (4 atoms, 1,014 k-points, spin-polarised): 14 min to 1.8 h each on 16 vCPUs, summing to 2.7 h.", "Together these used 57 vCPU-hours."]}}